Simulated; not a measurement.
{"formula": "RbAcPd6O8", "space_group": "Pm-3", "property": "relaxed structure and formation energy", "method": {"name": "r²SCAN", "program": "dft", "known_error": "On oxides and halides in our tests, it missed measured formation enthalpies by 0.07 eV per atom and volumes by 1% on average."}, "notes": ["A learned potential took the relaxation's first steps, and DFT finished it. No distortion of lower symmetry was looked for, except any that an order of spins or orbitals brings, so the crystal may be unstable against one.", "The values with spin–orbit coupling rest on a further run, with no atom moved. All the others leave it out.", "The hull is built from a list of measured and predicted phases of these elements, in the same method. Most of those were relaxed by a learned potential and then loosely by DFT, which in a few left the potential's cell as it was.", "In our tests the cohesive energies of 22 transition metals missed by 0.4 eV per atom on average, and a compound carries its elements' errors in proportion.", "The formation energy is relative to bcc Rb, fcc Pd (ferromagnetic in r²SCAN, unlike the real metal; the moments lower that metal by about 10 meV per Pd atom), fcc Ac and O₂ molecules.", "Our list of phases has no other structure of this formula, so none was compared.", "Actinium has no stable isotope, so this crystal is radioactive."], "caution": "Some of these results are doubtful; see the notes after them.", "structure": {"cell": {"a": 5.94}, "sites": [["Rb", "1a", 0, 0, 0], ["Ac", "1b", 0.5, 0.5, 0.5], ["Pd", "6f", 0.2471, 0, 0.5], ["O", "8i", 0.2553, 0.2553, 0.2553]], "relaxed_in": "r²SCAN", "before_relaxation": {"source": "a guess, made by putting other elements into a known structure and scaling its cell", "space_group": "Pm-3", "cell": {"a": 5.832}, "sites": [["Rb", "1a", 0, 0, 0], ["Ac", "1b", 0.5, 0.5, 0.5], ["Pd", "6f", 0.2482, 0, 0.5], ["O", "8i", 0.2581, 0.2581, 0.2581]]}}, "values": {"formation_energy_eV_per_atom": -1.125, "energy_above_hull_meV_per_atom": 62, "cohesive_energy_eV_per_atom": 4.35, "band_gap_eV": 0.0, "states_at_fermi_level_per_eV_per_atom": 0.16, "unenhanced_sommerfeld_coefficient_mJ_per_K2_per_mol_of_atoms": 0.38, "density_g_per_cm3": 8.55, "volume_Å3_per_atom": 13.1, "magnetic_order": "none", "formation_energy_with_spin_orbit_eV_per_atom": -1.126, "band_gap_with_spin_orbit_eV": 0.0, "states_at_fermi_level_with_spin_orbit_per_eV_per_atom": 0.16, "dimensions_of_bonding": 3, "is_polar": false, "nearest_neighbours_Å": {"Pd–O": 2.1, "Ac–O": 2.52, "Rb–O": 2.63}, "neighbours": {"Rb": "8 O at 2.63 Å [RbO₈ cube]", "Ac": "8 O at 2.52 Å [AcO₈ cube]", "Pd": "4 O at 2.10 Å and 2 Pd at 2.94 and 3.00 Å [PdO₄ square]", "O": "3 Pd at 2.10 Å, 1 Ac at 2.52 Å and 1 Rb at 2.63 Å"}, "shortest_distances_of_other_pairs_Å": {"Rb–Pd": 3.31, "Ac–Pd": 3.33}, "lowest_mixture_of_other_formulas": [{"formula": "RbPd2O3", "space_group": "R-3m", "share_of_atoms": 0.375, "formation_energy_eV_per_atom": -0.906, "structure_is_by_analogy": true}, {"formula": "PdO", "space_group": "P4_2/mmc", "share_of_atoms": 0.312, "formation_energy_eV_per_atom": -0.586, "structure_is_from": "the Materials Project"}, {"formula": "Ac2Pd2O5", "space_group": "P4_2/m", "share_of_atoms": 0.281, "formation_energy_eV_per_atom": -2.362, "structure_is_by_analogy": true}, {"formula": "Pd", "share_of_atoms": 0.031}], "energy_above_that_mixture_meV_per_atom": 62}, "notes_on_the_results": {"notes": ["The states at the Fermi level are averaged over about 0.1 eV. Its bands overlap so little that this average may be what gives it most of them, so they and the Sommerfeld coefficient are only rough.", "Through its 8 O, Ac shares edges with 12 Pd. Through its 4 O, Pd shares edges with 2 Ac, and corners with 8 Pd (Pd–O–Pd 120°). That count leaves out Rb.", "No lower state came from starting with parallel or opposed spins.", "It has no gap, as the valence and conduction bands overlap, by at least 0.09 eV.", "With spin–orbit coupling it has no gap, as the valence and conduction bands overlap by at least 0.05 eV. Without it there is none, as they overlap by at least 0.09 eV. The two overlaps come from different k-points, so a change in them needn't all be the coupling's.", "Its bands, in r²SCAN, touch or overlap only slightly, and that functional can close a real gap."]}, "run_times": {"relaxation_and_ground_state": ["The learned potential PET-MAD, first guess at the structure, which DFT may not use (16 atoms): 13 s on 4 vCPUs (AMD EPYC).", "r²SCAN single point, 7 runs (16 atoms): from 9 s (5×5×5 k-mesh, light settings) to 1.8 min (5×5×5 k-mesh, spin-polarised, light settings) on 4 vCPUs (Intel Xeon), summing to 4.5 min.", "r²SCAN single point, 4 runs (spin-polarised, light settings): from 14 s (16 atoms, 5×5×5 k-mesh) to 1.8 min (32 atoms, 64 k-points) on 16 vCPUs, summing to 3.2 min.", "r²SCAN relaxation (16 atoms, 250 k-points, 5 steps): 47 s on 16 vCPUs (Intel Xeon).", "r²SCAN single point with band energies, 2 runs (16 atoms, 250 k-points): 20 s (bands at 69 k-points) and 28 s (bands at 195 k-points) on 16 vCPUs (Intel Xeon).", "r²SCAN single point with band energies, 2 runs (16 atoms, 250 k-points): 31 s (bands at 7 k-points) and 40 s (bands at 26 k-points) on 4 vCPUs (Intel Xeon).", "r²SCAN single point with density of states (16 atoms, 5×5×5 k-mesh, 10×10×10 k-mesh for the density of states): 12 s on 16 vCPUs (Intel Xeon).", "r²SCAN+SOC single point with density of states (16 atoms, 5×5×5 k-mesh, 10×10×10 k-mesh for the density of states): 2.8 min on 16 vCPUs (Intel Xeon).", "r²SCAN+SOC single point with band energies (16 atoms, 5×5×5 k-mesh, bands at 11 k-points): 43 s on 16 vCPUs (Intel Xeon).", "Together these used 2.6 vCPU-hours."]}}